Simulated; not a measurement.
{"formula": "CsUMoO6", "space_group": "Imma", "property": "effective masses", "method": {"name": "r²SCAN+U without spin–orbit coupling or phonons, as the bare bands' conductivity masses, averaged over each edge's carriers at 300 K", "program": "The DFT code and BoltzTraP2 26.3.1", "known_error": "Our tests don't cover masses that fail their checks, or that are from a gap under 0.1 eV."}, "notes": ["Carrier masses, by BoltzTraP2 on the DFT code's bands in r²SCAN+U without spin–orbit coupling, whose gap is 0.07 eV. They are averaged over the carriers in all of a band edge's valleys at 300 K, with one relaxation time. Below, k is in the reciprocal axes of the conventional cell. The figures in these notes are only a guide, and aren't given as values.", "These masses can depend strongly on the U, and with the same U two codes differed by a quarter in one of our tests. Real carriers in such a crystal may hop as small polarons, which are left out.", "In reality an actinide's 5f bands are much changed by spin–orbit coupling and by correlation, which are left out, so the figures for any edge that is made of them are only a rough guide.", "The remaining notes are on the crystal's structure and ground state.", "The ground state's two gaps alone don't show whether spin–orbit coupling has inverted the bands.", "The gap in r²SCAN+U may be too narrow, but a U on Mo or W can also open a gap in a crystal that is really a metal.", "r²SCAN+U can choose the wrong magnetic order, or give one to a crystal that really has none.", "A U can give moments to a compound with one d electron that really has none, as it does the metal SrVO₃, and VO₂, whose ions really pair."], "caution": "Some of these results are doubtful; see the notes after them.", "structure": {"cell": {"a": 7.314, "b": 7.871, "c": 10.759}, "sites": [["Cs", "4e", 0, 0.25, 0.6202], ["U", "4a", 0, 0, 0], ["Mo", "4c", 0.25, 0.25, 0.25], ["O", "4e", 0, 0.25, 0.2998], ["O", "4e", 0, 0.25, 0.9256], ["O", "16j", 0.1982, 0.0705, 0.126]], "relaxed_in": "r²SCAN+U (U = 1 eV on uranium and 2.7 eV on Mo)", "starting_structure": "a calculated one from the Alexandria database"}, "values": {"electron_mass_mₑ": null, "hole_mass_mₑ": null}, "ground_state": {"method": "r²SCAN+U", "program": "dft", "energy_above_hull_meV_per_atom": 77, "magnetic_order": "ferromagnetic", "kind_of_order_is_decided_in_this_method": false}, "notes_on_the_results": {"notes": ["Electrons, whose edge lies at the zone-boundary point k = (0, 0, 1): 0.49 mₑ along a, 0.96 along c and 1.85 along b, with a harmonic mean of 0.82. Their density-of-states mass, that of one band with both spins which would hold as many carriers as all their valleys do, is 0.62 mₑ. At the edge's own wavevector, the next band of its spin lies 0.13 eV higher. Among the states within 0.1 eV of the edge, that vertical distance falls to about 0.11 eV. The other spin's edge lies about 0.55 eV higher.", "Holes, whose edge lies at a point near k = (0.44, 0, 0): 0.94 mₑ along b, 4.74 along a and 12.6 along c, with a harmonic mean of 2.21. Their density-of-states mass, that of one band with both spins which would hold as many carriers as all their valleys do, is 2.67 mₑ. At the edge's own wavevector, the next band of its spin lies 0.22 eV lower. Among the states within 0.1 eV of the edge, that vertical distance falls to zero. The other spin's edge lies about 1.38 eV lower.", "With a gap under 0.1 eV the masses are unsure, since a slight error in the levels could close it, or change a light mass greatly.", "The remaining notes are on the crystal's structure and ground state.", "The magnetic order is undecided, since the lowest states are too close to rank with confidence.", "The gap depends on the order: in r²SCAN+U and on the same k-points, another state, with opposed spins and no net moment, has a gap of 0.31 eV."]}, "run_times": {"this_property": ["r²SCAN+U single point with band energies, 5 runs (18 atoms, 320 k-points, spin-polarised): from 1.8 min (bands at 245 k-points) to 3.1 min (bands at 257 k-points) on 16 vCPUs (Intel Xeon), summing to 12 min.", "BoltzTraP2, band interpolation and Boltzmann transport (18 atoms, 4 bands, 500 irreducible k-points): 6 s on 4 vCPUs (AMD EPYC).", "Together these used 3.3 vCPU-hours."]}}